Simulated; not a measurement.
{"what": "Modifying a surface, as before an etch: O replaced by 2 F, on bare rutile SnO₂(110)", "coverage": "2 exchanges in the cell, which is 1.6 per nm², or 1/3 for each (1×1) cell of the unreconstructed face", "series": "The coverage changes, through 1, 2, 3, 4, 6 and 9 in the cell.", "method": "Plane-wave PAW DFT in our DFT code, with a smooth cutoff centred on 570 eV, a Γ-centred 2×2 mesh, a dipole correction, and Gaussian smearing of 0.02 eV, extrapolated to zero. Slabs and gases were relaxed in r²SCAN+rVV10. RPBE, rev-vdW-DF2 and HSE06 are single points on the r²SCAN+rVV10 structures and lattice, and of those only rev-vdW-DF2 has dispersion. The cell keeps the untreated lattice, so a modified layer can be strained. Energies have no zero-point, thermal or spin–orbit terms, and none is a barrier. Each slab's energy had a search for lower electronic states, spin-polarised ones included (a lighter one in HSE06). Each gas is the lowest of a few shapes, in each functional's own lowest spin, which needn't be the measured ground state.", "starting_surface": "Sn₄₈O₉₆, over 128.8 Å². The slab was cut from the bulk crystal, with 4 trilayers, of which the lowest 2 are held. Its back is bare and relaxed. Binding on this face changes with the number of layers. On the bare slab, split water is bound about 0.1 eV (6%) more weakly than with five or six.", "search": "Basin hopping with short anneals, on the learned potentials PET-MAD-XS and PET-MAD-S (1.6), which have no spin, tried 6,991 structures, with the added atoms on the surface, in its bonds and beneath it. The lowest structures with other added elements were also tried here, first on a learned potential. The surface's own atoms could move, but none was added or lost beyond the exchange, which fixes only the net composition. A structure didn't count if a molecule had come off, if two like added atoms had bonded, if one lay among the held atoms, or if it stood over 6 Å above the starting top. DFT calculated 16 of them and relaxed 10, with PET-MAD-S choosing the optimiser's steps. The lowest in this cell needn't be the real surface's form, nor one that it can reach.", "known_errors": "This surface's values haven't been checked against measurements. On elemental metals, r²SCAN+rVV10 overbound 14 measured adatoms by a mean 12% of their bonds (0.41 eV), and RPBE erred by 5%. Against nine measured enthalpies of reactions among main-group gases, the bare electronic energies were off by a mean 2% (0.16 eV) in r²SCAN+rVV10, 8% in RPBE, 5% in rev-vdW-DF2 and 2% in HSE06. Against four of tungsten's fluorides, which also lack spin–orbit coupling, r²SCAN+rVV10 overbound by a mean 7% (0.9 eV). Removal energies haven't been checked against measurements, and aren't etch rates. They can jump by several eV between coverages, with how well the hole heals. Of about 1,600 whose remaining atoms another calculation also reached, a fifth were over 10% lower with the rest in its lowest known form. RPBE's removal energies can be far below the others'. In one test each on Si, TiN and HfO₂, relaxing the slabs in RPBE at its own volume raised them by 1, 5 and 19% (up to 0.65 eV), which closed under a fifth of that difference. A second search, twice as hard and from another seed, ended over 0.05 eV a cell above or below the first in 3 of 78 plain overlayers, and in 33 of 76 rebuilt layers. Those 33 differed by a median 3% of the mean reaction energy (0.04 eV), and four by over 10%. On the same structures and one k-point, VASP differed from our DFT code by a mean 0.7% in both 173 reaction energies (0.01 eV) and 100 removal energies (0.03 eV).", "lowest_structure_in_r²SCAN+rVV10": "The added atoms lie on the surface, and break none of its back bonds.", "reaction_energies_eV (negative is downhill)": [{"reaction": "O(surface) + 2 HF(g) → 2 F(surface) + H₂O(g)", "mean_from_the_starting_surface": {"r²SCAN+rVV10": -2.24, "RPBE": -1.55, "rev-vdW-DF2": -1.84, "HSE06": -1.97}, "methods_on_its_sign": "they agree", "mean_from_1_to_2_in_the_cell": {"r²SCAN+rVV10": -2.3, "RPBE": -1.58, "rev-vdW-DF2": -1.88, "HSE06": -2.03}}, {"reaction": "O(surface) + F₂(g) → 2 F(surface) + 1/2 O₂(g)", "mean_from_the_starting_surface": {"r²SCAN+rVV10": -5.38, "RPBE": -4.58, "rev-vdW-DF2": -4.83, "HSE06": -5.16}, "methods_on_its_sign": "they agree"}], "the_modified_layer": {"about": "All in r²SCAN+rVV10, as means over each group. For the surface's own atoms, two numbers are the values before and after the modification. Bonds are judged by distance. A back bond joins two of the starting surface's atoms, other than H and terminal groups, and counts as broken once it's 25% longer or another atom has gone into it. ICOHP (more negative for a stronger covalent bond, and not a bond energy) and the bond order ICOBI come from our DFT code's own, still provisional projection, and compare only between bonds of the same elements. Bader's charges are left out where their basins are in doubt. Löwdin's depend on the projection, and show only trends.", "added_atoms": [{"atoms": "2 F, bonded to 2 Sn", "height_over_those_Å": 1.25, "Bader_charge_e": -0.74, "Löwdin_charge_e": -0.48, "F–Sn": {"length_Å": 2.1, "ICOHP_eV": -3.64, "ICOBI": 0.33}}, {"atoms": "2 F, bonded to 1 Sn", "height_over_those_Å": 1.92, "Bader_charge_e": -0.73, "Löwdin_charge_e": -0.54, "F–Sn": {"length_Å": 1.917, "ICOHP_eV": -5.87, "ICOBI": 0.57}}], "lowest_and_highest_added_atom_over_the_starting_top_Å": [-0.06, 0.54], "mean_distance_to_the_nearest_like_added_atom_Å": {"F": 3.41}, "the_surface's_atoms": [{"atoms": "6 Sn, bonded to 1 F of the added atoms", "rise_Å": -0.03, "Bader_charge_e": [2.55, 2.63], "change_of_Löwdin_charge_e": 0.06, "back_bonds_an_atom": {"before": 5.7, "kept": 5.0, "lost_in_the_exchange": 0.7}, "kept_back_bonds": {"to": "O", "length_Å": [2.081, 2.066], "ICOHP_eV": [-4.54, -4.69], "ICOBI": [0.497, 0.5]}}], "broken_back_bonds_in_the_cell": 0}, "levels_eV": {"about": "The edges are the highest filled and lowest empty levels on the mesh, from the vacuum over the top face. The whole slab's are often states of its untreated back, so the upper half's take only levels with a third or more of their weight above about the starting slab's middle, and can jump by 1 eV or more as a level crosses that share. They are a thin slab's, which may be surface states, and aren't the bulk's ionisation energy or electron affinity.", "edges": {"r²SCAN+rVV10": {"before": {"whole_slab": [-7.85, -6.41], "upper_half": [-7.85, -6.41]}, "after": {"whole_slab": [-8.43, -6.94], "upper_half": [-8.48, -6.94]}}, "HSE06": {"before": {"whole_slab": [-8.66, -6.23], "upper_half": [-8.66, -6.23]}, "after": {"whole_slab": [-9.26, -6.77], "upper_half": [-9.34, -6.77]}}}, "rise_of_the_vacuum_level_over_the_held_atoms'_potential": {"r²SCAN+rVV10": 0.58, "RPBE": 0.61, "rev-vdW-DF2": 0.6, "HSE06": 0.6}}, "other_structures": {"others_that_r²SCAN+rVV10_relaxed_to_within_0.01_to_0.2_eV_a_cell": 4, "some_with_other_sites_or_bonds (which needn't be the next lowest)": [{"r²SCAN+rVV10_energy_above_this_one_eV_a_cell": 0.88, "added_atoms": "2 F bonded to 1 Sn; 1 F bonded to 2 Sn; 1 F bonded to 3 Sn, with at least one of those over 0.6 Å above it. Broken bonds of the surface's own: 0."}]}, "structure": {"about": "Relaxed in r²SCAN+rVV10, in Cartesian Å, and without its 102 deepest atoms.", "cell": [[11.709, 0.0, 0.0], [4.018, 10.997, 0.0], [0.0, 0.0, 32.0]], "added": ["F 7.16 0.92 15.42", "F 3.32 6.42 15.42", "F 5.24 3.67 14.82", "F 13.10 9.17 14.82"], "others": ["O 15.70 10.98 14.87", "O 7.83 5.48 14.87", "O 10.51 7.35 14.87", "O 2.65 1.85 14.87", "Sn 1.31 0.92 13.75", "Sn 9.17 6.42 13.75", "O 11.81 2.64 13.61", "O 7.96 8.14 13.61", "O 10.38 4.69 13.61", "O 6.53 10.19 13.61", "Sn 6.62 4.63 13.57", "Sn 14.48 10.13 13.57", "Sn 3.86 2.70 13.57", "Sn 11.72 8.20 13.57", "Sn 7.16 0.92 13.51", "Sn 3.32 6.42 13.51", "O 9.24 0.80 13.49", "O 2.71 4.42 13.49", "O 5.40 6.30 13.49", "O 10.57 9.92 13.49", "O 12.94 6.53 13.49", "O 7.77 2.91 13.49", "O 3.92 8.41 13.49", "O 5.08 1.03 13.49", "Sn 12.40 4.58 13.30", "Sn 9.79 2.75 13.30", "Sn 5.94 8.25 13.30", "Sn 8.56 10.08 13.30", "O 5.24 3.67 12.32", "O 13.10 9.17 12.32", "O 0.05 0.04 12.23", "O 7.92 5.54 12.23", "O 10.42 7.29 12.23", "O 2.56 1.79 12.23", "O 3.32 6.42 11.42", "O 7.16 0.92 11.42", "O 9.81 2.77 11.32", "O 12.38 4.56 11.32", "O 5.96 8.27 11.32", "O 8.53 10.06 11.32"]}, "beyond_DFT": {"method": "The RPA is exact exchange and the random-phase approximation's correlation on PBEsol's orbitals, in our DFT code, as single points without spin on the r²SCAN+rVV10 structures, and rSE adds renormalised single excitations. The slabs have one shifted k-point, or 2×2 where that needed a large correction, and 10 Å or more of vacuum, and the response a cutoff of 200 eV, with our DFT code's own corrections for the mesh and that cutoff. A 2×2 mesh moved three such energies by at most 2%, and six with large corrections by 1 to 22% (about 0.02 eV at most). 400 eV moved three on Si(100) by about 1%. These values haven't been checked against measurements.", "k_mesh": "1×1", "reaction": "O(surface) + 2 HF(g) → 2 F(surface) + H₂O(g)", "mean_from_the_starting_surface_eV": {"RPA": -1.92, "RPA+rSE": -1.98}}, "run_times": ["r²SCAN+rVV10 relaxation of the starting surface in our DFT code, with other functionals' single points (144 atoms): 1,096 s on 16 vCPUs (AMD EPYC).", "r²SCAN+rVV10 relaxations of a gas in our DFT code, with other functionals' single points, 4 runs (2 to 3 atoms): 143 to 1,851 s each on 8 vCPUs (AMD EPYC).", "relaxations with the treatment undone, on the learned potential PET-MAD-S (1.6): 150 s on 16 vCPUs (Intel Xeon).", "HSE06 single points in our DFT code, from r²SCAN+rVV10's states, 2 runs (144 to 146 atoms): 2,772 to 2,791 s each on 32 vCPUs (AMD EPYC 9755).", "basin hopping on the learned potentials PET-MAD-XS and PET-MAD-S (1.6), 2 runs (146 atoms): 1,014 to 2,029 s each on 16 vCPUs (AMD EPYC, Intel Xeon).", "r²SCAN+rVV10 relaxations of a coverage's candidates in our DFT code, with other functionals' single points (146 atoms): 2,419 s on 16 vCPUs (AMD EPYC).", "relaxations with a learned potential, and not DFT (146 atoms): 1 s on one shared H100.", "a look for atoms to remove, on the learned potential PET-MAD-S (1.6): 2 s on 16 vCPUs (AMD EPYC).", "the RPA on PBEsol's orbitals, in our DFT code, 3 runs (3 to 146 atoms): 14 to 77 s each on one H100.", "the RPA on PBEsol's orbitals, in our DFT code (2 atoms): 10 s on one H200."]}